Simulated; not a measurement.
{"formula": "In3AsSe3", "space_group": "Cm", "property": "point defect", "of": {"defect": "Cl on Se's site", "site": ["Se", "2a", 0.1847, 0, 0.0887]}, "method": {"name": "DD-RSH-CAM supercell at one k-point, with the atoms held where r²SCAN+rVV10 left them after a search in PBEsol, and corrected for its size", "program": "VASP 6.6.1, with our DFT code for the band gap and the permittivities, and pydefect 0.10.1 for the correction", "known_error": "Seventeen donors' levels were 0.19 eV from measured ones on average, but the six deeper than 0.1 eV were 0.4 off and the worst 1.7."}, "notes": ["Those differ slightly, which adds to the error of any difference between the runs, and can by itself fail a check.", "VASP then ran DD-RSH-CAM on four of the defect's structures and on the perfect cell, with the atoms held. Those are the states that were stable in r²SCAN or might become so, and the hybrid hasn't tested any other charge. The valence-band top is the perfect cell's highest level, moved by r²SCAN's step from its k-point to the true top, and the gap of 1.2 eV is DD-RSH-CAM's by our DFT code. DD-RSH-CAM's share of exact exchange falls from 100% at short range to 12% at long range, which is the inverse of the crystal's electronic permittivity, and is half way between at 0.4 Å.", "Only the nearest neighbours are listed, so longer bonds may be left out.", "A shallow level's depth isn't the hybrid's own, since the model takes its mass and permittivity from the study in r²SCAN."], "caution": "Some of these results are doubtful; see the notes after them.", "values": {"host_band_gap_eV": 1.17, "stable_charges": [1, 0], "transition_levels": [{"charges": "+1/0", "above_valence_band_eV": 1.15, "below_conduction_band_eV": 0.01, "kind": "shallow donor"}]}, "structure": {"cell": {"a": 13.842, "b": 4.151, "c": 7.222, "beta": 100.05}, "sites": [["In", "2a", 0, 0, 0], ["In", "2a", 0.2285, 0, 0.7639], ["In", "2a", 0.488, 0, 0.4961], ["As", "2a", 0.4215, 0, 0.8107], ["Se", "2a", 0.1847, 0, 0.0887], ["Se", "2a", 0.6791, 0, 0.5337], ["Se", "2a", 0.9121, 0, 0.2988]], "relaxed_in": "r²SCAN+rVV10", "starting_structure": "a calculated one from the Materials Project"}, "ground_state": {"method": "r²SCAN+rVV10", "program": "our DFT code", "energy_above_hull_meV_per_atom": 18, "magnetic_order": "none"}, "notes_on_the_results": {"notes": ["Charges from +3 to −1 were calculated, in a supercell of 56 atoms whose images lie 11.0 Å apart. There, at one mean-value k-point, away from Γ, VASP relaxed 20 defect structures with PBEsol, and then, with r²SCAN+rVV10, the best at each charge that the defect held. A relaxation stops, often at its first step in the second functional, once it is predicted to gain under 4 meV more in the first or 8 meV in the second, and that gain is counted. One that runs out of steps may have up to 50 meV left. The size correction (after Kumagai and Oba) uses a static permittivity of 10.1 to 16.7 by axis, from our DFT code's perturbation theory with r²SCAN. That functional gives this crystal a direct gap of only 0.50 eV, so the permittivity is a rough one, from a coarse k-mesh that avoids the points of high symmetry. Of three sites it is on the one that is lowest at a charge of +1, by 0.69 and 0.71 eV in PBEsol. Its other charges were started only there, and on another site its levels may differ.", "As the Fermi level rises through the gap, the defect's charge goes from +1 to 0. (+1/0) is shallow: no deeper state of its electron was found, and a hydrogen-like model with a calculated band mass of 0.12 free-electron masses binds it by roughly 0.011 eV. No negative state was found to be stable in the gap (though the crossing (+1/−1) lies only 0.23 eV inside the conduction band).", "Counting from the valence-band top, the study from r²SCAN+rVV10's energies, in HSE06's gap of 0.9 eV, has (+1/0) shallow, about 0.011 eV from the conduction-band bottom by a hydrogen-like model.", "At a charge of +1, it has 2 In at 2.54 Å, where Se had 2 In at 2.52 Å, and lies 0.5 Å off the site.", "The remaining notes are on the crystal's structure and ground state.", "In r²SCAN+rVV10, a gap as narrow as this crystal's is often half the real one, or less."]}, "run_times": {"this_property": ["Our DFT code, r²SCAN DFPT permittivity and Born charges with their ground state (7 atoms, 200 k-points, further k-points of its own for the field's response): 80 s on 16 vCPUs (AMD EPYC).", "Our DFT code, RPA@r²SCAN dielectric matrix at one q-point with its ground state (7 atoms, 4 k-points, 852 empty bands, 150 eV screening cutoff): 16 s on 16 vCPUs (AMD EPYC).", "Our DFT code, DD-RSH-CAM single point (7 atoms, 80 k-points): 2.8 min on 16 vCPUs (AMD EPYC).", "Our DFT code, DD-RSH-CAM's screened stand-in single point with band energies (7 atoms, 80 k-points, bands at 1 k-point): 2.4 min on 16 vCPUs (AMD EPYC).", "Our DFT code, r²SCAN single point, 2 runs (7 atoms): 6 s (48 k-points) and 22 s (200 k-points) on 4 vCPUs (Intel Xeon).", "Our DFT code, r²SCAN single point with band energies, 3 runs (7 atoms): from 18 s (120 k-points, bands at 16 k-points) to 27 s (120 k-points, bands at 194 k-points) on 4 vCPUs, summing to 69 s.", "Our DFT code, HSE06 single point with band energies (7 atoms, 80 k-points, bands at 1 k-point): 2.5 min on 16 vCPUs (AMD EPYC).", "Our DFT code, r²SCAN DFPT permittivity and Born charges with their ground state (7 atoms, 48 k-points): 6.0 min on 4 vCPUs (Intel Xeon Platinum 8488C).", "Our DFT code, r²SCAN DFPT Γ-point phonons with their ground state (7 atoms, 48 k-points): 37 min on 4 vCPUs (Intel Xeon).", "pydefect, finite-size charge corrections, 26 runs: 2 to 4 s each on 4 vCPUs, summing to 58 s.", "Its runs, timed or not, include those on the perfect crystal, and the semilocal search for the defect's structures."]}}